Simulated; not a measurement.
{"material": "amorphous Al₀.₉La₀.₁O₁.₅ on GaN", "family": "amorphous insulators on GaN and silicon carbide", "design": {"channel": "GaN", "host": "Al", "guest": "La", "share": 0.1, "nitrogen": 0}, "what": "one periodic stack of amorphous Al₀.₉La₀.₁O₁.₅ and GaN(0001), with two interfaces", "formula": "Al45Ga120La5H18N120O84", "method": "Quenched from the melt with the learned potential PET-MAD, and partly relaxed in r²SCAN with the channel's inner planes held. The barriers use this stack's line-up, HSE06 edges for the channel, and dielectric-dependent PBE0 edges for the vibrating glass. The channel is two mirrored halves, whose backs are capped with hydrogen and face each other across a gap.", "check_against_measurements": {"summary": "Barriers for holes were compared with 18 photoemission values from three groups, mostly of simple oxides on GaN. A change of insulator within one group's values was 0.63 eV off, against 1.03 eV for predicting no change, but among the metal oxides alone it was hardly better than predicting no change. Barriers for electrons failed the same check (1.6 eV off, no better than no change), and oxynitrides, the interface's own dipole and the other properties are unchecked.", "properties": {"barrier for holes": {"bar": "missed, with an error in a change of 0.63 eV, where 0.5 was allowed and predicting no change gives 1.03", "least_change_taken_as_resolved": "0.65 eV"}}, "failed": {"barrier for electrons": "an error in a change of 1.63 eV, against a bar of 0.50 and 1.60 for predicting no change"}}, "known_limit": "Against 12 measured cases on GaN and SiC, ten of this method's conduction edges were within about 0.8 eV, as often high as low. MgO's was about 3 eV too low, and that of an oxide of Al and Ti 1.5 eV too high. So a change in the barrier for electrons between insulators was no better than predicting none.", "caveats": ["By our own rule, a cell is partly crystallised if its cations' strongest Bragg peak is over half a perfect crystal's. Glassy ones have 0.15 to 0.4 of it, and some lie between.", "The hybrid's gaps of these glasses can miss those of real films by about 2 eV either way. Silica's is 9.9 eV against a measured 8.9 (Afanas'ev and Stesmans, 2000), and MgO's barriers on GaN are 2.3 eV for holes and 0.1 for electrons, against a measured 1.2 and 2.8 (Supardan and colleagues, 2019)."], "against_photoemission": "This very pair wasn't compared. In the check's Al₂O₃ on GaN, the insulator's conduction edge over the channel's valence edge is 0.13 eV above the median of 3 series of measurements (whose values span 0.8 eV), and the barrier for holes is within 0.1 eV of the median of 2 series of measurements (whose values span 0.8 eV). This design may miss by another amount.", "quench_ps": 14.1, "partly_crystallised": false, "strongest_bragg_peak_of_the_cations": 0.239, "barriers_ev": {"electrons": 2.596, "holes": 1.312}, "r2scan_gap_at_one_k_point_ev": 1.916, "largest_force_left_ev_angstrom": 0.085, "structure_from_learned_potential": {"lattice_angstrom": [[9.567, 5.524, 0.0], [-9.567, 5.524, 0.0], [0.0, 0.0, 45.965]], "sites_fractional": [["Ga", 0.9965, 0.5188, 0.6097], ["Ga", 0.1686, 0.8342, 0.609], ["Ga", 0.0076, 0.0149, 0.6091], ["Ga", 0.1755, 0.3475, 0.611], ["Ga", 0.3344, 0.675, 0.6143], ["Ga", 0.3362, 0.1721, 0.6078], ["Ga", 0.5088, 0.509, 0.613], ["Ga", 0.665, 0.8252, 0.6155], ["Ga", 0.5087, 0.0089, 0.6092], ["Ga", 0.6659, 0.334, 0.6101], ["Ga", 0.847, 0.669, 0.6086], ["Ga", 0.8358, 0.1746, 0.6089], ["N", 0.1694, 0.6688, 0.5958], ["N", 0.3383, 0.0046, 0.5957], ["N", 0.1731, 0.1802, 0.5953], ["N", 0.3414, 0.5118, 0.5974], ["N", 0.5036, 0.8382, 0.5989], ["N", 0.5034, 0.338, 0.5963], ["N", 0.6799, 0.6699, 0.5973], ["N", 0.8333, 0.0039, 0.5973], ["N", 0.6713, 0.1731, 0.5953], ["N", 0.8271, 0.4945, 0.5939], ["N", 0.008, 0.847, 0.5965], ["N", 0.005, 0.347, 0.5993], ["Ga", 0.168, 0.6664, 0.5537], ["Ga", 0.3343, 0.0006, 0.5535], ["Ga", 0.1674, 0.1686, 0.5533], ["Ga", 0.3352, 0.5022, 0.555], ["Ga", 0.5005, 0.833, 0.5553], ["Ga", 0.5009, 0.3349, 0.554], ["Ga", 0.6681, 0.6672, 0.5547], ["Ga", 0.8321, 0.9991, 0.5547], ["Ga", 0.6669, 0.1676, 0.5532], ["Ga", 0.8321, 0.4985, 0.5526], ["Ga", 0.0013, 0.8355, 0.5537], ["Ga", 0.0012, 0.3354, 0.5546], ["N", 0.0, 0.5, 0.54], ["N", 0.1667, 0.8333, 0.54], ["N", 0.0, 0.0, 0.54], ["N", 0.1667, 0.3333, 0.54], ["N", 0.3333, 0.6667, 0.54], ["N", 0.3333, 0.1667, 0.54], ["N", 0.5, 0.5, 0.54], ["N", 0.6667, 0.8333, 0.54], ["N", 0.5, 0.0, 0.54], ["N", 0.6667, 0.3333, 0.54], ["N", 0.8333, 0.6667, 0.54], ["N", 0.8333, 0.1667, 0.54], ["Ga", 0.0, 0.5, 0.4974], ["Ga", 0.1667, 0.8333, 0.4974], ["Ga", 0.0, 0.0, 0.4974], ["Ga", 0.1667, 0.3333, 0.4974], ["Ga", 0.3333, 0.6667, 0.4974], ["Ga", 0.3333, 0.1667, 0.4974], ["Ga", 0.5, 0.5, 0.4974], ["Ga", 0.6667, 0.8333, 0.4974], ["Ga", 0.5, 0.0, 0.4974], ["Ga", 0.6667, 0.3333, 0.4974], ["Ga", 0.8333, 0.6667, 0.4974], ["Ga", 0.8333, 0.1667, 0.4974], ["N", 0.1667, 0.6667, 0.4835], ["N", 0.3333, 1.0, 0.4835], ["N", 0.1667, 0.1667, 0.4835], ["N", 0.3333, 0.5, 0.4835], ["N", 0.5, 0.8333, 0.4835], ["N", 0.5, 0.3333, 0.4835], ["N", 0.6667, 0.6667, 0.4835], ["N", 0.8333, 1.0, 0.4835], ["N", 0.6667, 0.1667, 0.4835], ["N", 0.8333, 0.5, 0.4835], ["N", 0.0, 0.8333, 0.4835], ["N", 1.0, 0.3333, 0.4835], ["Ga", 0.1667, 0.6667, 0.4409], ["Ga", 0.3333, 1.0, 0.4409], ["Ga", 0.1667, 0.1667, 0.4409], ["Ga", 0.3333, 0.5, 0.4409], ["Ga", 0.5, 0.8333, 0.4409], ["Ga", 0.5, 0.3333, 0.4409], ["Ga", 0.6667, 0.6667, 0.4409], ["Ga", 0.8333, 1.0, 0.4409], ["Ga", 0.6667, 0.1667, 0.4409], ["Ga", 0.8333, 0.5, 0.4409], ["Ga", 0.0, 0.8333, 0.4409], ["Ga", 1.0, 0.3333, 0.4409], ["N", 0.0, 0.5, 0.427], ["N", 0.1667, 0.8333, 0.427], ["N", 0.0, 0.0, 0.427], ["N", 0.1667, 0.3333, 0.427], ["N", 0.3333, 0.6667, 0.427], ["N", 0.3333, 0.1667, 0.427], ["N", 0.5, 0.5, 0.427], ["N", 0.6667, 0.8333, 0.427], ["N", 0.5, 0.0, 0.427], ["N", 0.6667, 0.3333, 0.427], ["N", 0.8333, 0.6667, 0.427], ["N", 0.8333, 0.1667, 0.427], ["Ga", 0.0, 0.5, 0.3844], ["Ga", 0.1667, 0.8333, 0.3844], ["Ga", 0.0, 0.0, 0.3844], ["Ga", 0.1667, 0.3333, 0.3844], ["Ga", 0.3333, 0.6667, 0.3844], ["Ga", 0.3333, 0.1667, 0.3844], ["Ga", 0.5, 0.5, 0.3844], ["Ga", 0.6667, 0.8333, 0.3844], ["Ga", 0.5, 0.0, 0.3844], ["Ga", 0.6667, 0.3333, 0.3844], ["Ga", 0.8333, 0.6667, 0.3844], ["Ga", 0.8333, 0.1667, 0.3844], ["N", 0.1667, 0.6667, 0.3705], ["N", 0.3333, 1.0, 0.3705], ["N", 0.1667, 0.1667, 0.3705], ["N", 0.3333, 0.5, 0.3705], ["N", 0.5, 0.8333, 0.3705], ["N", 0.5, 0.3333, 0.3705], ["N", 0.6667, 0.6667, 0.3705], ["N", 0.8333, 1.0, 0.3705], ["N", 0.6667, 0.1667, 0.3705], ["N", 0.8333, 0.5, 0.3705], ["N", 0.0, 0.8333, 0.3705], ["N", 1.0, 0.3333, 0.3705], ["H", 0.3333, 1.0, 0.3483], ["H", 0.1667, 0.1667, 0.3483], ["H", 0.3333, 0.5, 0.3483], ["H", 0.5, 0.8333, 0.3483], ["H", 0.6667, 0.6667, 0.3483], ["H", 0.6667, 0.1667, 0.3483], ["H", 0.8333, 0.5, 0.3483], ["H", 0.0, 0.8333, 0.3483], ["H", 1.0, 0.3333, 0.3483], ["Ga", 0.0009, 0.4906, 0.0027], ["Ga", 0.1626, 0.8247, 0.001], ["Ga", 0.0036, 0.9958, 0.0014], ["Ga", 0.1649, 0.3245, 0.0026], ["Ga", 0.3351, 0.6647, 0.0], ["Ga", 0.3375, 0.1652, 0.0005], ["Ga", 0.4974, 0.4887, 0.0026], ["Ga", 0.6618, 0.8193, 0.9984], ["Ga", 0.5051, 0.9956, 0.9992], ["Ga", 0.6641, 0.3242, 0.9993], ["Ga", 0.8317, 0.6614, 0.0014], ["Ga", 0.8279, 0.1592, 0.0009], ["N", 0.1678, 0.6613, 0.0146], ["N", 0.3334, 0.9933, 0.0118], ["N", 0.1689, 0.1606, 0.0154], ["N", 0.3312, 0.4959, 0.0132], ["N", 0.5014, 0.8267, 0.014], ["N", 0.501, 0.3257, 0.0159], ["N", 0.6647, 0.6593, 0.0148], ["N", 0.8303, 0.9897, 0.0118], ["N", 0.6651, 0.1611, 0.015], ["N", 0.8333, 0.494, 0.0128], ["N", 0.9986, 0.8273, 0.0149], ["N", 0.9977, 0.3235, 0.0157], ["Ga", 0.1674, 0.6663, 0.0569], ["Ga", 0.334, 0.9995, 0.0558], ["Ga", 0.1674, 0.1658, 0.0573], ["Ga", 0.3332, 0.5001, 0.0566], ["Ga", 0.5005, 0.8327, 0.0563], ["Ga", 0.5004, 0.332, 0.0573], ["Ga", 0.6666, 0.6667, 0.0569], ["Ga", 0.8322, 0.9984, 0.0558], ["Ga", 0.6662, 0.1663, 0.0567], ["Ga", 0.8325, 0.4988, 0.0563], ["Ga", 0.9999, 0.8327, 0.0571], ["Ga", 0.9994, 0.3317, 0.0575], ["N", 0.0, 0.5, 0.0704], ["N", 0.1667, 0.8333, 0.0704], ["N", 0.0, 0.0, 0.0704], ["N", 0.1667, 0.3333, 0.0704], ["N", 0.3333, 0.6667, 0.0704], ["N", 0.3333, 0.1667, 0.0704], ["N", 0.5, 0.5, 0.0704], ["N", 0.6667, 0.8333, 0.0704], ["N", 0.5, 0.0, 0.0704], ["N", 0.6667, 0.3333, 0.0704], ["N", 0.8333, 0.6667, 0.0704], ["N", 0.8333, 0.1667, 0.0704], ["Ga", 0.0, 0.5, 0.113], ["Ga", 0.1667, 0.8333, 0.113], ["Ga", 0.0, 0.0, 0.113], ["Ga", 0.1667, 0.3333, 0.113], ["Ga", 0.3333, 0.6667, 0.113], ["Ga", 0.3333, 0.1667, 0.113], ["Ga", 0.5, 0.5, 0.113], ["Ga", 0.6667, 0.8333, 0.113], ["Ga", 0.5, 0.0, 0.113], ["Ga", 0.6667, 0.3333, 0.113], ["Ga", 0.8333, 0.6667, 0.113], ["Ga", 0.8333, 0.1667, 0.113], ["N", 0.1667, 0.6667, 0.1269], ["N", 0.3333, 1.0, 0.1269], ["N", 0.1667, 0.1667, 0.1269], ["N", 0.3333, 0.5, 0.1269], ["N", 0.5, 0.8333, 0.1269], ["N", 0.5, 0.3333, 0.1269], ["N", 0.6667, 0.6667, 0.1269], ["N", 0.8333, 1.0, 0.1269], ["N", 0.6667, 0.1667, 0.1269], ["N", 0.8333, 0.5, 0.1269], ["N", 0.0, 0.8333, 0.1269], ["N", 1.0, 0.3333, 0.1269], ["Ga", 0.1667, 0.6667, 0.1695], ["Ga", 0.3333, 1.0, 0.1695], ["Ga", 0.1667, 0.1667, 0.1695], ["Ga", 0.3333, 0.5, 0.1695], ["Ga", 0.5, 0.8333, 0.1695], ["Ga", 0.5, 0.3333, 0.1695], ["Ga", 0.6667, 0.6667, 0.1695], ["Ga", 0.8333, 1.0, 0.1695], ["Ga", 0.6667, 0.1667, 0.1695], ["Ga", 0.8333, 0.5, 0.1695], ["Ga", 0.0, 0.8333, 0.1695], ["Ga", 1.0, 0.3333, 0.1695], ["N", 0.0, 0.5, 0.1834], ["N", 0.1667, 0.8333, 0.1834], ["N", 0.0, 0.0, 0.1834], ["N", 0.1667, 0.3333, 0.1834], ["N", 0.3333, 0.6667, 0.1834], ["N", 0.3333, 0.1667, 0.1834], ["N", 0.5, 0.5, 0.1834], ["N", 0.6667, 0.8333, 0.1834], ["N", 0.5, 0.0, 0.1834], ["N", 0.6667, 0.3333, 0.1834], ["N", 0.8333, 0.6667, 0.1834], ["N", 0.8333, 0.1667, 0.1834], ["Ga", 0.0, 0.5, 0.226], ["Ga", 0.1667, 0.8333, 0.226], ["Ga", 0.0, 0.0, 0.226], ["Ga", 0.1667, 0.3333, 0.226], ["Ga", 0.3333, 0.6667, 0.226], ["Ga", 0.3333, 0.1667, 0.226], ["Ga", 0.5, 0.5, 0.226], ["Ga", 0.6667, 0.8333, 0.226], ["Ga", 0.5, 0.0, 0.226], ["Ga", 0.6667, 0.3333, 0.226], ["Ga", 0.8333, 0.6667, 0.226], ["Ga", 0.8333, 0.1667, 0.226], ["N", 0.1667, 0.6667, 0.2399], ["N", 0.3333, 1.0, 0.2399], ["N", 0.1667, 0.1667, 0.2399], ["N", 0.3333, 0.5, 0.2399], ["N", 0.5, 0.8333, 0.2399], ["N", 0.5, 0.3333, 0.2399], ["N", 0.6667, 0.6667, 0.2399], ["N", 0.8333, 1.0, 0.2399], ["N", 0.6667, 0.1667, 0.2399], ["N", 0.8333, 0.5, 0.2399], ["N", 0.0, 0.8333, 0.2399], ["N", 1.0, 0.3333, 0.2399], ["H", 0.3333, 1.0, 0.2621], ["H", 0.1667, 0.1667, 0.2621], ["H", 0.3333, 0.5, 0.2621], ["H", 0.5, 0.8333, 0.2621], ["H", 0.6667, 0.6667, 0.2621], ["H", 0.6667, 0.1667, 0.2621], ["H", 0.8333, 0.5, 0.2621], ["H", 0.0, 0.8333, 0.2621], ["H", 1.0, 0.3333, 0.2621], ["La", 0.2287, 0.0258, 0.7249], ["O", 0.8003, 0.0483, 0.8135], ["Al", 0.5268, 0.8733, 0.8697], ["O", 0.7977, 0.3314, 0.7031], ["Al", 0.3628, 0.0548, 0.8912], ["Al", 0.3775, 0.5377, 0.6623], ["O", 0.0431, 0.6354, 0.6919], ["O", 0.8153, 0.1673, 0.6501], ["O", 0.4446, 0.1032, 0.8058], ["O", 0.7429, 0.6157, 0.674], ["O", 0.011, 0.8696, 0.8423], ["O", 0.1208, 0.5965, 0.9114], ["O", 0.2889, 0.6413, 0.6556], ["Al", 0.8979, 0.9228, 0.7119], ["O", 0.6716, 0.0762, 0.7016], ["O", 0.2465, 0.2184, 0.7005], ["Al", 0.7154, 0.47, 0.8879], ["O", 0.3311, 0.2011, 0.7619], ["O", 0.4812, 0.1963, 0.9125], ["Al", 0.3735, 0.0056, 0.8359], ["O", 0.2668, 0.8959, 0.9092], ["Al", 0.1762, 0.1596, 0.946], ["O", 0.2299, 0.5679, 0.8275], ["Al", 0.0032, 0.8848, 0.7736], ["O", 0.0014, 0.6051, 0.8078], ["Al", 0.2404, 0.7483, 0.7506], ["O", 0.3014, 0.1311, 0.6482], ["O", 0.4746, 0.5997, 0.6954], ["La", 0.6797, 0.1574, 0.9214], ["O", 0.267, 0.245, 0.8217], ["O", 0.5451, 0.9827, 0.9613], ["O", 0.6992, 0.8634, 0.8607], ["La", 0.5412, 0.3494, 0.8068], ["O", 0.3456, 0.7249, 0.8742], ["O", 0.1049, 0.8, 0.7615], ["O", 0.1856, 0.3288, 0.7647], ["O", 0.8405, 0.19, 0.9617], ["O", 0.8253, 0.6954, 0.961], ["O", 0.5162, 0.4742, 0.9637], ["O", 0.6059, 0.2551, 0.759], ["O", 0.9953, 0.9707, 0.7436], ["O", 0.3749, 0.9479, 0.7496], ["O", 0.2529, 0.8344, 0.8233], ["Al", 0.073, 0.7546, 0.8304], ["Al", 0.6518, 0.6182, 0.9453], ["O", 0.6146, 0.7587, 0.9574], ["O", 0.7168, 0.8114, 0.7104], ["Al", 0.6132, 0.4324, 0.6711], ["O", 0.6237, 0.487, 0.9184], ["O", 0.5315, 0.6713, 0.6426], ["Al", 0.0031, 0.313, 0.9489], ["O", 0.1335, 0.2816, 0.9627], ["Al", 0.8545, 0.1989, 0.7154], ["Al", 0.5104, 0.3223, 0.9413], ["Al", 0.8709, 0.0509, 0.6626], ["O", 0.1797, 0.1838, 0.9096], ["Al", 0.648, 0.6779, 0.8538], ["Al", 0.5068, 0.828, 0.943], ["O", 0.1053, 0.7644, 0.9618], ["Al", 0.3454, 0.0039, 0.6588], ["O", 0.3516, 0.7268, 0.7749], ["Al", 0.3143, 0.5573, 0.8612], ["O", 0.047, 0.4809, 0.9635], ["O", 0.7305, 0.2674, 0.8122], ["O", 0.7591, 0.1407, 0.8681], ["O", 0.9484, 0.41, 0.8531], ["Al", 0.9597, 0.6217, 0.7692], ["Al", 0.2342, 0.7386, 0.6811], ["Al", 0.2113, 0.7472, 0.8889], ["Al", 0.974, 0.4927, 0.717], ["O", 0.2213, 0.3673, 0.6515], ["O", 0.8625, 0.7159, 0.7797], ["Al", 0.9938, 0.8237, 0.9458], ["O", 0.4696, 0.007, 0.8668], ["O", 0.7536, 0.8765, 0.6535], ["Al", 0.649, 0.7158, 0.6767], ["Al", 0.2031, 0.2057, 0.6642], ["O", 0.948, 0.6422, 0.6388], ["Al", 0.9501, 0.7755, 0.8761], ["O", 0.0872, 0.0265, 0.7981], ["O", 0.9144, 0.0851, 0.6994], ["O", 0.4779, 0.5812, 0.8657], ["O", 0.17, 0.4196, 0.8778], ["O", 0.0509, 0.9925, 0.9619], ["La", 0.5406, 0.8571, 0.73], ["Al", 0.9349, 0.6966, 0.6746], ["Al", 0.6796, 0.1813, 0.6701], ["O", 0.2223, 0.8361, 0.6466], ["Al", 0.6377, 0.9112, 0.7996], ["O", 0.6484, 0.7978, 0.7752], ["O", 0.8684, 0.2022, 0.7538], ["Al", 0.1577, 0.6472, 0.9475], ["O", 0.846, 0.5151, 0.7406], ["O", 0.0334, 0.0883, 0.6477], ["O", 0.3329, 0.7009, 0.9585], ["O", 0.9788, 0.2831, 0.9113], ["O", 0.6355, 0.2966, 0.9605], ["O", 0.0122, 0.1139, 0.8592], ["Al", 0.9989, 0.4377, 0.8908], ["Al", 0.4981, 0.0841, 0.7709], ["Al", 0.1354, 0.0736, 0.8373], ["O", 0.4764, 0.431, 0.6515], ["O", 0.9881, 0.8591, 0.6908], ["O", 0.2956, 0.7141, 0.7163], ["O", 0.9872, 0.3419, 0.7956], ["O", 0.5193, 0.055, 0.6495], ["O", 0.3176, 0.9311, 0.6929], ["Al", 0.827, 0.0423, 0.8512], ["O", 0.6229, 0.0288, 0.7761], ["Al", 0.6801, 0.662, 0.7829], ["O", 0.0788, 0.5589, 0.7541], ["Al", 0.7611, 0.2861, 0.8493], ["La", 0.3878, 0.4113, 0.7319], ["Al", 0.3352, 0.7358, 0.8115], ["Al", 0.0437, 0.4738, 0.8205], ["Al", 0.6882, 0.3627, 0.7298], ["O", 0.5635, 0.8977, 0.9085], ["O", 0.8304, 0.4139, 0.9023], ["O", 0.6487, 0.6141, 0.8195], ["O", 0.5668, 0.3697, 0.7066], ["Al", 0.0482, 0.3611, 0.7579], ["O", 0.031, 0.3673, 0.718], ["O", 0.5693, 0.5003, 0.7668], ["Al", 0.8026, 0.1889, 0.7898], ["O", 0.3398, 0.2007, 0.9607], ["O", 0.5037, 0.8424, 0.827], ["O", 0.2725, 0.0576, 0.858], ["Al", 0.2078, 0.2062, 0.7853], ["O", 0.0604, 0.6998, 0.8673], ["O", 0.7731, 0.6436, 0.8731], ["O", 0.673, 0.3304, 0.6518], ["O", 0.9729, 0.8373, 0.9102], ["Al", 0.0945, 0.2434, 0.8879], ["O", 0.6495, 0.3539, 0.8583]]}, "structure_after_r2scan": {"lattice_angstrom": [[9.567, 5.524, 0.0], [-9.567, 5.524, 0.0], [0.0, 0.0, 45.965]], "sites_fractional": [["Ga", 0.9951, 0.5178, 0.6094], ["Ga", 0.1659, 0.834, 0.609], ["Ga", 0.0046, 0.015, 0.609], ["Ga", 0.1729, 0.3469, 0.6106], ["Ga", 0.3326, 0.6753, 0.6144], ["Ga", 0.334, 0.1725, 0.6077], ["Ga", 0.5057, 0.5089, 0.6125], ["Ga", 0.6611, 0.8248, 0.6153], ["Ga", 0.5057, 0.0097, 0.6093], ["Ga", 0.6639, 0.3348, 0.6099], ["Ga", 0.8449, 0.6696, 0.6088], ["Ga", 0.833, 0.1743, 0.6089], ["N", 0.1673, 0.669, 0.5958], ["N", 0.3359, 0.005, 0.5955], ["N", 0.1709, 0.18, 0.5951], ["N", 0.3388, 0.5118, 0.5971], ["N", 0.5011, 0.8392, 0.5987], ["N", 0.5011, 0.3378, 0.596], ["N", 0.6775, 0.6703, 0.5973], ["N", 0.8311, 0.0043, 0.597], ["N", 0.669, 0.1735, 0.5952], ["N", 0.8261, 0.4956, 0.5939], ["N", 0.006, 0.8475, 0.5963], ["N", 0.0025, 0.3463, 0.5989], ["Ga", 0.1679, 0.6666, 0.5538], ["Ga", 0.334, 0.0006, 0.5536], ["Ga", 0.1673, 0.1685, 0.5534], ["Ga", 0.3349, 0.5023, 0.5549], ["Ga", 0.5002, 0.8334, 0.5554], ["Ga", 0.5007, 0.3347, 0.554], ["Ga", 0.6679, 0.6672, 0.5548], ["Ga", 0.8318, 0.9992, 0.5547], ["Ga", 0.6667, 0.1677, 0.5534], ["Ga", 0.832, 0.4987, 0.5526], ["Ga", 0.001, 0.8357, 0.5538], ["Ga", 0.001, 0.3354, 0.5547], ["N", 0.0, 0.5, 0.54], ["N", 0.1667, 0.8333, 0.54], ["N", 0.0, 0.0, 0.54], ["N", 0.1667, 0.3333, 0.54], ["N", 0.3333, 0.6667, 0.54], ["N", 0.3333, 0.1667, 0.54], ["N", 0.5, 0.5, 0.54], ["N", 0.6667, 0.8333, 0.54], ["N", 0.5, 0.0, 0.54], ["N", 0.6667, 0.3333, 0.54], ["N", 0.8333, 0.6667, 0.54], ["N", 0.8333, 0.1667, 0.54], ["Ga", 0.0, 0.5, 0.4974], ["Ga", 0.1667, 0.8333, 0.4974], ["Ga", 0.0, 0.0, 0.4974], ["Ga", 0.1667, 0.3333, 0.4974], ["Ga", 0.3333, 0.6667, 0.4974], ["Ga", 0.3333, 0.1667, 0.4974], ["Ga", 0.5, 0.5, 0.4974], ["Ga", 0.6667, 0.8333, 0.4974], ["Ga", 0.5, 0.0, 0.4974], ["Ga", 0.6667, 0.3333, 0.4974], ["Ga", 0.8333, 0.6667, 0.4974], ["Ga", 0.8333, 0.1667, 0.4974], ["N", 0.1667, 0.6667, 0.4835], ["N", 0.3333, 1.0, 0.4835], ["N", 0.1667, 0.1667, 0.4835], ["N", 0.3333, 0.5, 0.4835], ["N", 0.5, 0.8333, 0.4835], ["N", 0.5, 0.3333, 0.4835], ["N", 0.6667, 0.6667, 0.4835], ["N", 0.8333, 1.0, 0.4835], ["N", 0.6667, 0.1667, 0.4835], ["N", 0.8333, 0.5, 0.4835], ["N", 0.0, 0.8333, 0.4835], ["N", 1.0, 0.3333, 0.4835], ["Ga", 0.1667, 0.6667, 0.4409], ["Ga", 0.3333, 1.0, 0.4409], ["Ga", 0.1667, 0.1667, 0.4409], ["Ga", 0.3333, 0.5, 0.4409], ["Ga", 0.5, 0.8333, 0.4409], ["Ga", 0.5, 0.3333, 0.4409], ["Ga", 0.6667, 0.6667, 0.4409], ["Ga", 0.8333, 1.0, 0.4409], ["Ga", 0.6667, 0.1667, 0.4409], ["Ga", 0.8333, 0.5, 0.4409], ["Ga", 0.0, 0.8333, 0.4409], ["Ga", 1.0, 0.3333, 0.4409], ["N", 0.0, 0.5, 0.427], ["N", 0.1667, 0.8333, 0.427], ["N", 0.0, 0.0, 0.427], ["N", 0.1667, 0.3333, 0.427], ["N", 0.3333, 0.6667, 0.427], ["N", 0.3333, 0.1667, 0.427], ["N", 0.5, 0.5, 0.427], ["N", 0.6667, 0.8333, 0.427], ["N", 0.5, 0.0, 0.427], ["N", 0.6667, 0.3333, 0.427], ["N", 0.8333, 0.6667, 0.427], ["N", 0.8333, 0.1667, 0.427], ["Ga", 0.0, 0.5, 0.3844], ["Ga", 0.1667, 0.8333, 0.3844], ["Ga", 0.0, 0.0, 0.3844], ["Ga", 0.1667, 0.3333, 0.3844], ["Ga", 0.3333, 0.6667, 0.3844], ["Ga", 0.3333, 0.1667, 0.3844], ["Ga", 0.5, 0.5, 0.3844], ["Ga", 0.6667, 0.8333, 0.3844], ["Ga", 0.5, 0.0, 0.3844], ["Ga", 0.6667, 0.3333, 0.3844], ["Ga", 0.8333, 0.6667, 0.3844], ["Ga", 0.8333, 0.1667, 0.3844], ["N", 0.1667, 0.6667, 0.3705], ["N", 0.3333, 1.0, 0.3705], ["N", 0.1667, 0.1667, 0.3705], ["N", 0.3333, 0.5, 0.3705], ["N", 0.5, 0.8333, 0.3705], ["N", 0.5, 0.3333, 0.3705], ["N", 0.6667, 0.6667, 0.3705], ["N", 0.8333, 1.0, 0.3705], ["N", 0.6667, 0.1667, 0.3705], ["N", 0.8333, 0.5, 0.3705], ["N", 0.0, 0.8333, 0.3705], ["N", 1.0, 0.3333, 0.3705], ["H", 0.3333, 1.0, 0.3483], ["H", 0.1667, 0.1667, 0.3483], ["H", 0.3333, 0.5, 0.3483], ["H", 0.5, 0.8333, 0.3483], ["H", 0.6667, 0.6667, 0.3483], ["H", 0.6667, 0.1667, 0.3483], ["H", 0.8333, 0.5, 0.3483], ["H", 0.0, 0.8333, 0.3483], ["H", 1.0, 0.3333, 0.3483], ["Ga", 0.9987, 0.4909, 0.0023], ["Ga", 0.1602, 0.8249, 0.0006], ["Ga", 0.0015, 0.996, 0.0011], ["Ga", 0.1622, 0.3247, 0.0021], ["Ga", 0.3327, 0.6652, 0.9996], ["Ga", 0.335, 0.1658, 0.9999], ["Ga", 0.4954, 0.4893, 0.0024], ["Ga", 0.6593, 0.8195, 0.998], ["Ga", 0.503, 0.996, 0.9988], ["Ga", 0.6613, 0.3241, 0.9988], ["Ga", 0.8294, 0.6618, 0.001], ["Ga", 0.8255, 0.1596, 0.0004], ["N", 0.1659, 0.6619, 0.0144], ["N", 0.3311, 0.9938, 0.0116], ["N", 0.1667, 0.1611, 0.0152], ["N", 0.329, 0.4962, 0.0131], ["N", 0.4993, 0.8267, 0.0139], ["N", 0.4985, 0.326, 0.0157], ["N", 0.663, 0.6601, 0.0147], ["N", 0.8284, 0.9901, 0.0117], ["N", 0.6631, 0.1615, 0.0149], ["N", 0.8312, 0.4945, 0.0127], ["N", 0.9966, 0.8276, 0.0148], ["N", 0.9958, 0.3241, 0.0156], ["Ga", 0.1672, 0.6664, 0.0568], ["Ga", 0.3338, 0.9997, 0.0555], ["Ga", 0.1672, 0.166, 0.0571], ["Ga", 0.3328, 0.5002, 0.0564], ["Ga", 0.5004, 0.8328, 0.0561], ["Ga", 0.5002, 0.332, 0.0571], ["Ga", 0.6664, 0.6668, 0.0567], ["Ga", 0.8321, 0.9983, 0.0556], ["Ga", 0.666, 0.1664, 0.0565], ["Ga", 0.8322, 0.4988, 0.056], ["Ga", 0.9996, 0.8326, 0.0569], ["Ga", 0.9992, 0.3318, 0.0573], ["N", 0.0, 0.5, 0.0704], ["N", 0.1667, 0.8333, 0.0704], ["N", 0.0, 0.0, 0.0704], ["N", 0.1667, 0.3333, 0.0704], ["N", 0.3333, 0.6667, 0.0704], ["N", 0.3333, 0.1667, 0.0704], ["N", 0.5, 0.5, 0.0704], ["N", 0.6667, 0.8333, 0.0704], ["N", 0.5, 0.0, 0.0704], ["N", 0.6667, 0.3333, 0.0704], ["N", 0.8333, 0.6667, 0.0704], ["N", 0.8333, 0.1667, 0.0704], ["Ga", 0.0, 0.5, 0.113], ["Ga", 0.1667, 0.8333, 0.113], ["Ga", 0.0, 0.0, 0.113], ["Ga", 0.1667, 0.3333, 0.113], ["Ga", 0.3333, 0.6667, 0.113], ["Ga", 0.3333, 0.1667, 0.113], ["Ga", 0.5, 0.5, 0.113], ["Ga", 0.6667, 0.8333, 0.113], ["Ga", 0.5, 0.0, 0.113], ["Ga", 0.6667, 0.3333, 0.113], ["Ga", 0.8333, 0.6667, 0.113], ["Ga", 0.8333, 0.1667, 0.113], ["N", 0.1667, 0.6667, 0.1269], ["N", 0.3333, 1.0, 0.1269], ["N", 0.1667, 0.1667, 0.1269], ["N", 0.3333, 0.5, 0.1269], ["N", 0.5, 0.8333, 0.1269], ["N", 0.5, 0.3333, 0.1269], ["N", 0.6667, 0.6667, 0.1269], ["N", 0.8333, 1.0, 0.1269], ["N", 0.6667, 0.1667, 0.1269], ["N", 0.8333, 0.5, 0.1269], ["N", 0.0, 0.8333, 0.1269], ["N", 1.0, 0.3333, 0.1269], ["Ga", 0.1667, 0.6667, 0.1695], ["Ga", 0.3333, 1.0, 0.1695], ["Ga", 0.1667, 0.1667, 0.1695], ["Ga", 0.3333, 0.5, 0.1695], ["Ga", 0.5, 0.8333, 0.1695], ["Ga", 0.5, 0.3333, 0.1695], ["Ga", 0.6667, 0.6667, 0.1695], ["Ga", 0.8333, 1.0, 0.1695], ["Ga", 0.6667, 0.1667, 0.1695], ["Ga", 0.8333, 0.5, 0.1695], ["Ga", 0.0, 0.8333, 0.1695], ["Ga", 1.0, 0.3333, 0.1695], ["N", 0.0, 0.5, 0.1834], ["N", 0.1667, 0.8333, 0.1834], ["N", 0.0, 0.0, 0.1834], ["N", 0.1667, 0.3333, 0.1834], ["N", 0.3333, 0.6667, 0.1834], ["N", 0.3333, 0.1667, 0.1834], ["N", 0.5, 0.5, 0.1834], ["N", 0.6667, 0.8333, 0.1834], ["N", 0.5, 0.0, 0.1834], ["N", 0.6667, 0.3333, 0.1834], ["N", 0.8333, 0.6667, 0.1834], ["N", 0.8333, 0.1667, 0.1834], ["Ga", 0.0, 0.5, 0.226], ["Ga", 0.1667, 0.8333, 0.226], ["Ga", 0.0, 0.0, 0.226], ["Ga", 0.1667, 0.3333, 0.226], ["Ga", 0.3333, 0.6667, 0.226], ["Ga", 0.3333, 0.1667, 0.226], ["Ga", 0.5, 0.5, 0.226], ["Ga", 0.6667, 0.8333, 0.226], ["Ga", 0.5, 0.0, 0.226], ["Ga", 0.6667, 0.3333, 0.226], ["Ga", 0.8333, 0.6667, 0.226], ["Ga", 0.8333, 0.1667, 0.226], ["N", 0.1667, 0.6667, 0.2399], ["N", 0.3333, 1.0, 0.2399], ["N", 0.1667, 0.1667, 0.2399], ["N", 0.3333, 0.5, 0.2399], ["N", 0.5, 0.8333, 0.2399], ["N", 0.5, 0.3333, 0.2399], ["N", 0.6667, 0.6667, 0.2399], ["N", 0.8333, 1.0, 0.2399], ["N", 0.6667, 0.1667, 0.2399], ["N", 0.8333, 0.5, 0.2399], ["N", 0.0, 0.8333, 0.2399], ["N", 1.0, 0.3333, 0.2399], ["H", 0.3333, 1.0, 0.2621], ["H", 0.1667, 0.1667, 0.2621], ["H", 0.3333, 0.5, 0.2621], ["H", 0.5, 0.8333, 0.2621], ["H", 0.6667, 0.6667, 0.2621], ["H", 0.6667, 0.1667, 0.2621], ["H", 0.8333, 0.5, 0.2621], ["H", 0.0, 0.8333, 0.2621], ["H", 1.0, 0.3333, 0.2621], ["La", 0.2211, 0.0267, 0.7255], ["O", 0.7913, 0.0496, 0.8136], ["Al", 0.5158, 0.8722, 0.8694], ["O", 0.7903, 0.3317, 0.7025], ["Al", 0.3545, 0.0566, 0.8908], ["Al", 0.3714, 0.5372, 0.6621], ["O", 0.0363, 0.6354, 0.6917], ["O", 0.8101, 0.1673, 0.6498], ["O", 0.4332, 0.1026, 0.8056], ["O", 0.7357, 0.6156, 0.6734], ["O", 0.0014, 0.8699, 0.8421], ["O", 0.113, 0.5978, 0.9111], ["O", 0.2818, 0.6396, 0.6553], ["Al", 0.8897, 0.9217, 0.712], ["O", 0.6662, 0.0768, 0.7012], ["O", 0.2411, 0.2189, 0.7001], ["Al", 0.7085, 0.4715, 0.8876], ["O", 0.3231, 0.2036, 0.7622], ["O", 0.4751, 0.1982, 0.9121], ["Al", 0.3636, 0.0057, 0.8357], ["O", 0.256, 0.8981, 0.9089], ["Al", 0.1713, 0.1602, 0.9455], ["O", 0.2204, 0.5685, 0.8273], ["Al", 0.9942, 0.8847, 0.7736], ["O", 0.9924, 0.6053, 0.8077], ["Al", 0.2332, 0.7492, 0.7505], ["O", 0.2957, 0.1305, 0.6478], ["O", 0.4678, 0.597, 0.695], ["La", 0.6733, 0.1576, 0.9205], ["O", 0.2558, 0.246, 0.8217], ["O", 0.5409, 0.9821, 0.961], ["O", 0.69, 0.8645, 0.8605], ["La", 0.5313, 0.3494, 0.807], ["O", 0.334, 0.7258, 0.8739], ["O", 0.0963, 0.8, 0.7611], ["O", 0.1764, 0.3294, 0.7645], ["O", 0.8362, 0.19, 0.9615], ["O", 0.8218, 0.6955, 0.9608], ["O", 0.5132, 0.4761, 0.9636], ["O", 0.5966, 0.2526, 0.7582], ["O", 0.986, 0.9696, 0.7436], ["O", 0.3663, 0.9485, 0.7495], ["O", 0.243, 0.8347, 0.8232], ["Al", 0.0633, 0.7545, 0.8303], ["Al", 0.6482, 0.6193, 0.945], ["O", 0.6115, 0.7598, 0.957], ["O", 0.7085, 0.8126, 0.7099], ["Al", 0.6076, 0.4324, 0.6708], ["O", 0.6172, 0.4884, 0.9181], ["O", 0.5245, 0.6718, 0.6423], ["Al", 0.998, 0.3132, 0.9485], ["O", 0.1285, 0.2818, 0.9624], ["Al", 0.8478, 0.1991, 0.7153], ["Al", 0.5056, 0.324, 0.9409], ["Al", 0.865, 0.0507, 0.6627], ["O", 0.1723, 0.1861, 0.9092], ["Al", 0.6384, 0.6792, 0.854], ["Al", 0.5023, 0.8281, 0.9426], ["O", 0.1017, 0.7651, 0.9615], ["Al", 0.3414, 0.005, 0.6592], ["O", 0.3434, 0.7277, 0.7749], ["Al", 0.3042, 0.5586, 0.8611], ["O", 0.043, 0.4811, 0.9632], ["O", 0.7208, 0.2683, 0.8119], ["O", 0.7505, 0.1428, 0.868], ["O", 0.9387, 0.4114, 0.8528], ["Al", 0.952, 0.622, 0.769], ["Al", 0.2278, 0.7391, 0.6812], ["Al", 0.2011, 0.7492, 0.8887], ["Al", 0.9668, 0.4931, 0.717], ["O", 0.2174, 0.3662, 0.6508], ["O", 0.8544, 0.7155, 0.7796], ["Al", 0.9899, 0.8243, 0.9453], ["O", 0.4599, 0.0073, 0.8668], ["O", 0.7481, 0.8767, 0.6531], ["Al", 0.6414, 0.7155, 0.6767], ["Al", 0.197, 0.2046, 0.6641], ["O", 0.9451, 0.6457, 0.639], ["Al", 0.9403, 0.7769, 0.8758], ["O", 0.0786, 0.0269, 0.7978], ["O", 0.908, 0.085, 0.6994], ["O", 0.4681, 0.5842, 0.8658], ["O", 0.1599, 0.4206, 0.8775], ["O", 0.0474, 0.993, 0.9615], ["La", 0.5348, 0.8612, 0.7303], ["Al", 0.9275, 0.6964, 0.6747], ["Al", 0.6758, 0.184, 0.6702], ["O", 0.2218, 0.8373, 0.6464], ["Al", 0.6292, 0.9111, 0.7998], ["O", 0.6426, 0.7998, 0.7753], ["O", 0.8583, 0.2016, 0.7537], ["Al", 0.1532, 0.6471, 0.947], ["O", 0.838, 0.5145, 0.7404], ["O", 0.0276, 0.089, 0.6473], ["O", 0.3287, 0.7003, 0.9581], ["O", 0.9708, 0.2839, 0.911], ["O", 0.6303, 0.2978, 0.9602], ["O", 0.0027, 0.115, 0.8591], ["Al", 0.9907, 0.4389, 0.8904], ["Al", 0.4891, 0.084, 0.7711], ["Al", 0.126, 0.0742, 0.837], ["O", 0.4726, 0.431, 0.6506], ["O", 0.9794, 0.8595, 0.6903], ["O", 0.2904, 0.7163, 0.7161], ["O", 0.9773, 0.3425, 0.7954], ["O", 0.5152, 0.0567, 0.6494], ["O", 0.3095, 0.9325, 0.6931], ["Al", 0.8176, 0.0432, 0.8513], ["O", 0.6131, 0.028, 0.7764], ["Al", 0.6728, 0.6631, 0.7833], ["O", 0.0713, 0.5596, 0.7537], ["Al", 0.7522, 0.2873, 0.8489], ["La", 0.3818, 0.4113, 0.7323], ["Al", 0.3257, 0.7364, 0.8114], ["Al", 0.0345, 0.4743, 0.8204], ["Al", 0.6808, 0.362, 0.7295], ["O", 0.5543, 0.8964, 0.9081], ["O", 0.8234, 0.4163, 0.9022], ["O", 0.64, 0.616, 0.8198], ["O", 0.5602, 0.3687, 0.706], ["Al", 0.0386, 0.3609, 0.7578], ["O", 0.0219, 0.3666, 0.7179], ["O", 0.5634, 0.5019, 0.7669], ["Al", 0.7932, 0.1892, 0.7897], ["O", 0.335, 0.2023, 0.9603], ["O", 0.4941, 0.8429, 0.8269], ["O", 0.2637, 0.0591, 0.8579], ["Al", 0.1982, 0.2075, 0.7854], ["O", 0.05, 0.7004, 0.8673], ["O", 0.7638, 0.6445, 0.8729], ["O", 0.669, 0.3318, 0.6513], ["O", 0.9623, 0.8379, 0.91], ["Al", 0.0863, 0.2448, 0.8875], ["O", 0.6419, 0.3556, 0.8582]]}, "definitions": "The barrier for holes is the channel's valence edge less the insulator's, and that for electrons is the insulator's conduction edge less the channel's. By our own rule, the glass's valence edge passes over one filled level for every 20 anions, which in oxides usually puts it 0.2 to 0.7 eV under the highest, and with nitrogen can put it further. Its conduction edge passes over up to as many empty levels that are spread over fewer than ten atoms.", "run_times": ["r²SCAN and HSE06 on the channel's crystal (4 atoms): 11 s on 16 vCPUs (Intel Xeon).", "melt, quench and vibrations of the glass with PET-MAD, 6 runs (120 atoms): 2,777 to 2,895 s each on 4 vCPUs (AMD EPYC).", "r²SCAN relaxation of the glass in the DFT code, 6 runs (120 atoms): 106 to 367 s each on 16 vCPUs (AMD EPYC, Intel Xeon).", "levels of the glass in the DFT code, once with HSE06 and twice with dielectric-dependent PBE0, 6 runs (120 atoms): 172 to 497 s each on 16 vCPUs (AMD EPYC, Intel Xeon).", "melt and quench of the insulator on the channel with PET-MAD, 10 runs (302 atoms): 1,543 to 2,186 s each on 16 vCPUs (AMD EPYC).", "r²SCAN relaxation of the stack in the DFT code, 10 runs (392 atoms): 462 to 1,140 s each on 16 vCPUs (AMD EPYC, Intel Xeon)."]}